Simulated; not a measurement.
{"formula": "C17H11CoN3O4", "space_group": "Pc", "property": "band gap", "method": {"name": "HSE06, without phonons or spin–orbit coupling", "program": "dft", "known_error": "In our tests on 44 magnetic insulators of 3d metals, HSE06 missed the measured gap, mostly an edge of absorption, by 0.7 eV on average, and was usually too wide."}, "notes": ["The least direct gap is taken within one spin.", "Excitations within a partly filled d shell can absorb light far below this gap.", "Coordinates of k are in the reciprocal axes of the conventional cell.", "The remaining notes are on the crystal's structure and ground state.", "r²SCAN+rVV10 can choose the wrong magnetic order, or give one to a crystal that really has none."], "caution": "The crystal's structure or ground state is in some doubt; see the notes after the results.", "structure": {"cell": {"a": 7.526, "b": 9.268, "c": 12.096, "beta": 122.24}, "sites": [["Co", "2a", 0.0005, 0.2481, 0.0012], ["C", "2a", 0.0241, 0.298, 0.4646], ["C", "2a", 0.1416, 0.0843, 0.2544], ["C", "2a", 0.1525, 0.2457, 0.5907], ["C", "2a", 0.1774, 0.4849, 0.6693], ["C", "2a", 0.1762, 0.0945, 0.9166], ["C", "2a", 0.2308, 0.3405, 0.6955], ["C", "2a", 0.2717, 0.006, 0.8585], ["C", "2a", 0.4134, 0.1521, 0.2307], ["C", "2a", 0.4827, 0.0184, 0.8978], ["C", "2a", 0.5532, 0.0632, 0.3322], ["C", "2a", 0.6069, 0.3438, 0.5846], ["C", "2a", 0.625, 0.4927, 0.5825], ["C", "2a", 0.637, 0.1073, 0.0136], ["C", "2a", 0.7109, 0.2733, 0.7045], ["C", "2a", 0.746, 0.4336, 0.1997], ["C", "2a", 0.8453, 0.4885, 0.816], ["C", "2a", 0.9781, 0.4449, 0.4458], ["O", "2a", 0.0284, 0.042, 0.9245], ["O", "2a", 0.2393, 0.2222, 0.9528], ["O", "2a", 0.6602, 0.0773, 0.1203], ["O", "2a", 0.735, 0.2044, 0.9924], ["N", "2a", 0.0555, 0.4634, 0.048], ["N", "2a", 0.2089, 0.1608, 0.1894], ["N", "2a", 0.8269, 0.344, 0.8171], ["H", "2a", -0.024, 0.0917, 0.2197], ["H", "2a", 0.1898, 0.1317, 0.6052], ["H", "2a", 0.2329, 0.4361, 0.2472], ["H", "2a", 0.3293, 0.3038, 0.7955], ["H", "2a", 0.4632, 0.2146, 0.1766], ["H", "2a", 0.5145, 0.2816, 0.4957], ["H", "2a", 0.5482, 0.4469, -0.0082], ["H", "2a", 0.7145, 0.0556, 0.3581], ["H", "2a", 0.7023, 0.1569, 0.7106], ["H", "2a", 0.7623, 0.3176, 0.1985], ["H", "2a", 0.9624, 0.2242, 0.3829]], "relaxed_in": "r²SCAN+rVV10", "starting_structure": "a measured one from the Crystallography Open Database"}, "values": {"band_gap_eV": 3.3, "gap_type": "indirect, but nearly direct", "valence_top_at": "zone-boundary point k = (0.5, 0.5, 0)", "conduction_bottom_at": "zone-boundary point k = (0.5, 0, 0)", "least_direct_gap_eV": 3.32, "least_direct_gap_at": "zone-boundary point k = (0.5, 0.5, 0)"}, "ground_state": {"method": "r²SCAN+rVV10", "program": "dft", "energy_above_hull_meV_per_atom": 212, "band_gap_eV": 1.69, "magnetic_order": "ferromagnetic", "kind_of_order_is_decided_in_this_method": false}, "notes_on_the_results": {"notes": ["Both edges belong to the majority spin.", "The remaining notes are on the crystal's structure and ground state.", "The magnetic order is undecided, since the lowest states are too close to rank with confidence. The spins lie 7.5 Å or more apart and hardly couple, so they would be paramagnetic at all but the lowest temperatures."]}, "run_times": {"this_property": ["HSE06 single point with band energies (72 atoms, 12 k-points, bands at 7 k-points, spin-polarised): 2.5 min on 32 vCPUs (AMD EPYC)."]}}